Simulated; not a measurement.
{"material": "amorphous SiO₂/largely crystalline HfO₂ with an oxide layer of 75% Ce and 25% Sc", "family": "dipole layers between amorphous silica and largely crystalline hafnia", "design": {"dopant": "Ce", "codopant": "Sc", "share": 25}, "added_cations_1e14_per_cm2": {"Ce": 5.44, "Sc": 1.81}, "method": "Learned potentials made this structure. NEP89 quenched the two films, and PET-MAD relaxed them, and then, with every mass set to 25 u, melted the middle of the stack at 5000 K, held it at 3200 K for 4.5 ps, cooled it to 1400 K in 9 ps and then to 100 K, and relaxed it. r²SCAN at 500 eV (PAW, Γ point, dipole correction) then relaxed it for up to 12 steps, towards 0.12 eV/Å. Atoms tagged 0 stayed where the potentials put them, and those tagged 2 moved as one body. The undoped stacks' and crystalline oxides' values were calculated beforehand in the DFT code, with the same PAW files. A threshold shift is the vacuum step of a blank, which is the same stack with a layer of HfO₂, less this stack's.", "check_against_measurements": "This method missed its check: for six elements, differences between mean shifts were 0.32 V off, where 0.25 was allowed and predicting no change gives 0.44. That supports a large change's direction, and not its size. The other quantities are unchecked. No measured shift was compared for Ce. Measured with Sc alone, in other stacks: −0.05 V for a whole film of its oxide, with fixed charge taken out (Adachi et al., ECS Transactions 11(4), 157, 2007).", "limits": "There is no silicon channel, gate metal or fixed charge, and the layer was put at the interface by hand. The potentials have no explicit long-range electrostatics. PET-MAD's energies favour large dipoles more than r²SCAN's do, so it probably exaggerates differences between layers. The slab's free faces can set its gap. The melt's height is fixed by an assumed volume for each oxide, which the added thickness mostly repeats.", "note": "This is one small glass. Its step scatters from glass to glass by 0.6 to 1.2 V, depending on the layer, so only the mean of many is a prediction. A state's shares are as the DFT code divides it among the atoms, and another division would give other shares.", "zero_of_the_shifts": "The blank only adds HfO₂ to HfO₂, which should shift nothing, yet its vacuum step lies 0.26 ± 0.05 V from that of the stack with no layer, for an unknown cause. So the zero of these shifts is unsure by about that much, and those from the blank were mostly more negative than the measured ones.", "threshold_shift_of_all_cells_V": {"mean": -0.376, "standard_error": 0.057, "cells": 125, "mean_from_the_stack_with_no_layer": -0.111}, "r2SCAN": {"vacuum_step_hafnia_less_silica_eV": -0.654, "slab_gap_eV": 0.603, "highest_filled_state_shares": {"O": 0.96, "Si": 0.0, "Hf": 0.04, "Ce": 0.0, "Sc": 0.0}, "lowest_empty_state_shares": {"O": 0.04, "Si": 0.0, "Hf": 0.0, "Ce": 0.96, "Sc": 0.0}, "threshold_shift_V": -0.939, "largest_force_left_eV_per_angstrom": 0.071, "dopants": {"Ce": {"effective_coordination_number": 5.11, "oxygen_bond_angstrom": 2.23, "share_of_its_oxygens_on_Si": 0.41, "share_of_its_oxygens_on_Hf": 0.55}, "Sc": {"effective_coordination_number": 4.85, "oxygen_bond_angstrom": 2.099, "share_of_its_oxygens_on_Si": 0.36, "share_of_its_oxygens_on_Hf": 0.55}}, "Si_O_Si_bridges": 42, "oxygens_on_one_Si": 12, "O_O_bonds": 0}, "structure_from_the_learned_potentials": {"cell_angstrom": [10.5, 10.5, 29.0], "elements": "O O O Si O Si O Si O O O Si Si O Si O Si O O Si O O O Si Si O O O Si Si O Si O Si O Si O Si O Si O O Si O Si O O O O Si O O O O O O O O O O Si O Si O Si O O O O O Si O O O O O Hf O Hf Hf Hf Hf O O O O Hf O O Hf O O Hf O O Hf O O Hf O O O Hf O O O O Hf O Hf Hf O O O Hf O Hf O Hf O Hf O O Hf O O O O O O O O O O Hf Hf O Hf O Hf O O Hf O O O O Ce O O Sc Ce O O Sc Ce O Ce O Ce O O O O O O Ce", "tags": "00010110010111000001011011011100011010101001101101001010110000110101000111112111221121212222221222112111212122122211121211122221211211212212211211111111111111111111111", "positions_angstrom": [[5.747, 2.725, 7.737], [1.735, 3.892, 5.768], [0.318, 4.396, 7.915], [6.338, 2.996, 9.233], [6.294, 5.914, 7.597], [6.258, 6.026, 11.591], [1.291, 3.966, 10.232], [0.259, 4.372, 6.288], [9.318, 0.576, 5.507], [10.167, 6.925, 12.448], [5.131, 6.697, 5.501], [9.867, 7.297, 10.902], [0.666, 5.121, 9.319], [0.362, 2.487, 12.133], [8.843, 1.992, 6.167], [10.344, 5.91, 5.884], [7.461, 5.685, 8.699], [9.013, 8.357, 6.147], [1.593, 8.544, 7.871], [6.949, 8.612, 10.907], [6.5, 4.325, 5.546], [5.839, 8.868, 9.726], [0.225, 10.432, 12.506], [5.953, 2.95, 6.148], [1.78, 7.885, 9.337], [3.407, 6.94, 15.823], [3.918, 0.04, 8.734], [9.924, 5.843, 10.126], [0.5, 7.258, 13.822], [4.36, 8.973, 9.064], [9.634, 3.344, 5.677], [9.035, 6.769, 6.349], [1.346, 0.962, 8.539], [1.716, 3.232, 11.591], [8.52, 1.521, 12.245], [6.416, 5.857, 5.968], [1.788, 6.278, 9.118], [2.049, 9.017, 6.388], [6.983, 1.665, 9.943], [10.226, 0.905, 8.57], [6.76, 6.258, 10.054], [4.352, 7.884, 7.84], [3.193, 3.701, 6.496], [2.139, 4.146, 12.863], [7.539, 4.776, 13.871], [0.735, 9.336, 5.531], [3.162, 8.406, 10.028], [6.362, 7.61, 12.072], [9.304, 1.963, 7.736], [7.108, 1.139, 11.468], [8.743, 6.346, 7.921], [9.842, 10.011, 7.843], [4.762, 5.675, 12.132], [4.4, 3.028, 5.583], [8.477, 8.094, 10.615], [3.531, 5.275, 6.977], [5.255, 3.566, 10.285], [6.062, 1.777, 12.515], [7.236, 1.981, 5.832], [2.794, 10.474, 6.496], [9.833, 9.723, 6.243], [7.792, 6.409, 5.393], [10.037, 1.128, 11.729], [7.107, 10.051, 11.564], [3.943, 6.858, 6.604], [9.858, 0.955, 10.136], [7.516, 4.09, 9.016], [1.937, 7.983, 13.574], [2.828, 7.73, 5.79], [3.059, 2.506, 7.619], [2.815, 0.906, 7.848], [2.938, 0.832, 18.301], [2.043, 3.866, 16.151], [5.81, 0.654, 19.109], [0.42, 5.332, 17.928], [7.554, 2.053, 16.467], [0.252, 5.759, 23.176], [8.482, 0.77, 18.93], [0.036, 3.865, 19.206], [4.038, 10.15, 19.67], [2.003, 8.423, 22.072], [7.251, 5.76, 23.176], [10.126, 8.425, 14.574], [2.955, 10.25, 15.926], [7.253, 7.012, 21.593], [7.069, 3.915, 18.264], [9.002, 8.423, 22.075], [1.044, 7.704, 17.438], [7.25, 4.288, 21.789], [5.499, 3.172, 22.078], [0.251, 9.538, 21.789], [9.0, 4.612, 23.604], [7.253, 0.507, 23.182], [7.25, 1.761, 21.601], [9.102, 8.396, 19.798], [0.252, 0.506, 23.183], [5.506, 9.86, 23.604], [2.002, 4.609, 23.606], [9.311, 1.0, 17.052], [4.788, 1.798, 15.703], [7.254, 9.54, 21.785], [4.225, 3.225, 17.715], [7.122, 5.488, 19.624], [10.369, 2.564, 17.736], [5.496, 1.804, 23.555], [5.69, 8.241, 15.9], [2.0, 7.052, 23.544], [9.765, 7.063, 18.313], [5.501, 7.054, 23.546], [3.75, 5.759, 23.174], [5.947, 3.461, 16.543], [3.748, 4.286, 21.786], [9.0, 9.858, 23.607], [9.003, 1.802, 23.555], [1.843, 5.879, 16.597], [5.565, 5.375, 16.478], [2.997, 1.909, 16.571], [1.999, 1.799, 23.557], [2.063, 9.418, 17.729], [5.499, 4.614, 23.6], [4.919, 6.925, 17.525], [5.486, 3.284, 20.078], [5.16, 5.857, 19.45], [1.999, 3.169, 22.081], [0.251, 7.011, 21.591], [3.752, 7.012, 21.591], [2.004, 9.857, 23.602], [8.92, 3.961, 14.114], [9.004, 7.052, 23.548], [8.956, 6.805, 16.583], [1.961, 3.628, 19.889], [0.251, 1.759, 21.599], [3.185, 5.8, 18.1], [0.731, 5.93, 14.758], [9.0, 3.171, 22.08], [3.817, 4.321, 19.359], [3.748, 1.76, 21.599], [5.504, 8.423, 22.072], [8.854, 3.119, 20.054], [3.754, 0.506, 23.182], [3.756, 9.539, 21.788], [7.032, 7.098, 18.384], [7.139, 2.172, 19.438], [0.252, 4.286, 21.789], [3.002, 2.285, 11.375], [9.143, 5.584, 19.554], [7.028, 10.376, 14.709], [1.048, 10.261, 14.529], [1.889, 1.776, 14.72], [7.2, 4.861, 12.236], [7.717, 1.711, 14.422], [4.175, 7.458, 13.903], [0.538, 8.242, 10.297], [5.457, 8.733, 20.058], [5.124, 10.184, 15.365], [0.542, 3.483, 14.529], [6.436, 3.674, 14.462], [7.919, 8.152, 15.419], [9.692, 1.358, 14.962], [7.341, 9.343, 19.071], [7.351, 6.285, 14.348], [4.048, 8.856, 17.978], [8.39, 9.508, 17.091], [0.53, 10.43, 16.805], [2.186, 9.243, 19.769], [4.403, 9.38, 13.702], [4.587, 3.366, 12.299]]}, "structure_after_r2SCAN": {"cell_angstrom": [10.5, 10.5, 29.0], "elements": "O O O Si O Si O Si O O O Si Si O Si O Si O O Si O O O Si Si O O O Si Si O Si O Si O Si O Si O Si O O Si O Si O O O O Si O O O O O O O O O O Si O Si O Si O O O O O Si O O O O O Hf O Hf Hf Hf Hf O O O O Hf O O Hf O O Hf O O Hf O O Hf O O O Hf O O O O Hf O Hf Hf O O O Hf O Hf O Hf O Hf O O Hf O O O O O O O O O O Hf Hf O Hf O Hf O O Hf O O O O Ce O O Sc Ce O O Sc Ce O Ce O Ce O O O O O O Ce", "tags": "00010110010111000001011011011100011010101001101101001010110000110101000111112111221121212222221222112111212122122211121211122221211211212212211211111111111111111111111", "positions_angstrom": [[5.747, 2.725, 7.737], [1.735, 3.892, 5.768], [0.318, 4.396, 7.915], [6.3, 3.035, 9.236], [6.294, 5.914, 7.597], [6.227, 6.126, 11.547], [1.324, 3.99, 10.198], [0.259, 4.372, 6.288], [9.318, 0.576, 5.507], [10.064, 7.032, 12.418], [5.131, 6.697, 5.501], [9.85, 7.348, 10.849], [0.677, 5.145, 9.302], [0.298, 2.613, 12.114], [8.843, 1.992, 6.167], [10.344, 5.91, 5.884], [7.461, 5.685, 8.699], [9.013, 8.357, 6.147], [1.593, 8.544, 7.871], [6.965, 8.696, 10.847], [6.5, 4.325, 5.546], [5.866, 8.946, 9.667], [0.093, 10.548, 12.478], [5.953, 2.95, 6.148], [1.798, 7.896, 9.336], [3.25, 7.208, 15.744], [3.918, 0.04, 8.734], [9.942, 5.872, 10.115], [0.412, 7.425, 13.76], [4.369, 8.984, 9.048], [9.634, 3.344, 5.677], [9.035, 6.769, 6.349], [1.346, 0.962, 8.539], [1.683, 3.315, 11.599], [8.443, 1.697, 12.188], [6.416, 5.857, 5.968], [1.805, 6.293, 9.105], [2.049, 9.017, 6.388], [6.893, 1.678, 9.924], [10.226, 0.905, 8.57], [6.725, 6.302, 10.009], [4.352, 7.884, 7.84], [3.193, 3.701, 6.496], [2.11, 4.289, 12.817], [7.448, 4.964, 13.813], [0.735, 9.336, 5.531], [3.186, 8.405, 10.025], [6.332, 7.712, 11.997], [9.304, 1.963, 7.736], [7.047, 1.204, 11.457], [8.743, 6.346, 7.921], [9.842, 10.011, 7.843], [4.749, 5.752, 12.114], [4.4, 3.028, 5.583], [8.468, 8.141, 10.518], [3.531, 5.275, 6.977], [5.234, 3.632, 10.292], [5.988, 1.839, 12.491], [7.236, 1.981, 5.832], [2.794, 10.474, 6.496], [9.833, 9.723, 6.243], [7.792, 6.409, 5.393], [9.956, 1.266, 11.702], [7.158, 10.117, 11.542], [3.943, 6.858, 6.604], [9.825, 1.033, 10.117], [7.516, 4.09, 9.016], [1.847, 8.135, 13.491], [2.828, 7.73, 5.79], [3.059, 2.506, 7.619], [2.815, 0.906, 7.848], [2.809, 1.064, 18.174], [1.915, 4.083, 16.084], [5.664, 0.887, 18.957], [0.325, 5.576, 17.87], [7.42, 2.284, 16.388], [0.092, 5.978, 23.041], [8.339, 0.999, 18.823], [-0.111, 4.099, 19.115], [3.899, 10.422, 19.584], [1.843, 8.642, 21.936], [7.091, 5.978, 23.041], [10.041, 8.585, 14.517], [2.843, 10.463, 15.79], [7.093, 7.23, 21.457], [6.894, 4.182, 18.154], [8.841, 8.641, 21.939], [0.929, 7.934, 17.31], [7.09, 4.506, 21.653], [5.338, 3.391, 21.943], [0.091, 9.757, 21.653], [8.84, 4.83, 23.468], [7.093, 0.726, 23.047], [7.089, 1.98, 21.465], [8.937, 8.6, 19.677], [0.092, 0.725, 23.047], [5.346, 10.079, 23.468], [1.841, 4.828, 23.47], [9.19, 1.23, 16.971], [4.655, 2.04, 15.542], [7.094, 9.759, 21.65], [4.092, 3.454, 17.593], [6.977, 5.766, 19.54], [10.238, 2.815, 17.616], [5.336, 2.022, 23.419], [5.546, 8.468, 15.744], [1.84, 7.27, 23.408], [9.662, 7.297, 18.218], [5.341, 7.273, 23.41], [3.59, 5.978, 23.039], [5.797, 3.724, 16.45], [3.588, 4.505, 21.65], [8.839, 10.077, 23.471], [8.843, 2.021, 23.419], [1.723, 6.113, 16.533], [5.363, 5.62, 16.318], [2.891, 2.14, 16.464], [1.839, 2.018, 23.421], [1.963, 9.634, 17.629], [5.339, 4.832, 23.465], [4.786, 7.162, 17.456], [5.321, 3.483, 19.946], [5.014, 6.077, 19.356], [1.839, 3.388, 21.946], [0.091, 7.23, 21.455], [3.592, 7.231, 21.455], [1.844, 10.076, 23.466], [8.803, 4.142, 14.126], [8.844, 7.271, 23.413], [8.819, 7.027, 16.517], [1.818, 3.843, 19.756], [0.091, 1.978, 21.464], [3.062, 6.02, 18.006], [0.63, 6.089, 14.686], [8.839, 3.39, 21.944], [3.674, 4.538, 19.267], [3.588, 1.979, 21.463], [5.344, 8.642, 21.936], [8.692, 3.355, 19.915], [3.594, 0.725, 23.046], [3.596, 9.758, 21.652], [6.829, 7.352, 18.257], [6.992, 2.418, 19.3], [0.091, 4.505, 21.653], [2.957, 2.333, 11.453], [8.984, 5.809, 19.414], [6.913, 10.6, 14.62], [0.937, 10.433, 14.484], [1.77, 1.993, 14.641], [7.22, 5.0, 12.171], [7.603, 1.932, 14.363], [4.089, 7.624, 13.856], [0.552, 8.269, 10.282], [5.296, 8.986, 19.929], [4.998, 10.408, 15.212], [0.432, 3.669, 14.504], [6.303, 3.874, 14.343], [7.803, 8.38, 15.31], [9.577, 1.557, 14.881], [7.184, 9.584, 18.952], [7.226, 6.463, 14.28], [3.942, 9.098, 17.846], [8.253, 9.751, 16.957], [0.411, 10.644, 16.716], [2.049, 9.484, 19.635], [4.334, 9.539, 13.548], [4.537, 3.467, 12.32]]}, "run_times": ["melt and quench of 2 cells with the learned potential PET-MAD, 64 runs (167 atoms): 2,553 to 7,236 s each on 4 vCPUs (AMD EPYC, Intel Xeon).", "r²SCAN relaxation, 128 runs (167 atoms): 514 to 8,829 s each on 16 vCPUs (AMD EPYC, Intel Xeon).", "HSE06 single point, 4 runs (167 atoms): 463 to 1,348 s each on 16 vCPUs (AMD EPYC, Intel Xeon)."]}